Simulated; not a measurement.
{"material": "GaSe-type GaInTe₂ (Te–Ga–In–Te from the bottom) on GaSe-type GaInTe₂ (Te–In–Ga–Te from the bottom), parallel", "series": ["One layer on GaSe-type GaInTe₂ (Te–In–Ga–Te from the bottom), parallel, on a common lattice: the upper layer changes", "GaSe-type GaInTe₂ (Te–Ga–In–Te from the bottom) on one layer, parallel, on a common lattice: the lower layer changes", "Bilayers of one compound, of GaSe's type, in which one layer is the mirror image of the other: the compound changes"], "method": "Plane-wave PAW DFT in VASP, with static nuclei and a dipole correction, for a free-standing stack. It's relaxed in r²SCAN+rVV10 at 480 eV and 9×9 k-points, and again in each of rev-vdW-DF2, optB86b-vdW and LDA, on that method's own lattice. The lattice is the lone layer's. HSE06-D3(BJ) gives single points on the r²SCAN+rVV10 structures, at 350 eV and 6×6 k-points. Levels are generalised Kohn–Sham ones, on the mesh and the lines of symmetry, or for HSE06 on its mesh and at the main method's edges and valleys. Spin–orbit coupling is left out unless it's named, and starts with spin were tried in r²SCAN+rVV10. Each layer's type of structure is assumed, and it may never have been made in that form. The whole upper layer is shifted along the cell's long diagonal, and at each shift only its mean place in the plane is held. Each stacking keeps its symmetry, which in the hollows is threefold. Barriers and stresses are read from a Fourier series through those energies and slopes. Real bilayers switch by moving their walls, so the barrier gives no coercive field. The FFT grids are set by hand, so that compared runs share them, and VASP warns wherever one is under its accurate size.", "definitions": "In the eclipsed stacking the facing anions lie over each other, and the hollow ones are a third and two thirds of the cell's long diagonal from it. A stacking's letters are its planes' sites from the bottom, with capitals for the anions and a space between layers. Two layers are parallel if the sites run the same way from the first plane of each to its second. The binding energy is against the layers alone on the same lattice, per area of one interface, and a spacing is between the facing planes of atoms. The potential's step is the electrostatic potential in the vacuum above less that below, and so is positive where the dipole points up. An electron's vacuum level is that much higher below than above. The polarisation is the dipole per area, which is ε₀ times the step. The moved electrons are those that cross the middle of a gap as the layers are put together.", "known_errors": ["Against measurements, r²SCAN+rVV10's mean absolute error, as a share of their mean, is 16% for the steps of BN's and four dichalcogenides' parallel stacks of 2 to 6 layers (chiefly Wang et al., arXiv:2108.07659, and Cao et al., arXiv:2407.20303; 14 values, mostly too low; 18% in changes between like cases, with 13 of 16 the right way; mark met); 2.8% for a BN bilayer's steps up to 1.7 GPa (arXiv:2609.30491; 5 values, mostly too high; 13% in changes between like cases, with 10 of 10 the right way; mark met); 6% for the splittings at K between the layers of WSe₂ (2 values; 36% in changes between like cases, with 1 of 1 the right way; mark met); 7% for bilayers' shear modes (10 values, mostly too low; 29% in changes between like cases, with 4 of 4 the right way; mark met); 6% for their breathing modes (7 values, mostly too low; 48% in changes between like cases, with 5 of 5 the right way; mark met); 51% for a shear wall's width in WS₂ (Weston et al., arXiv:1911.12664, who don't define it; 1 value, too high; mark missed); 0.3% for hexagonal layers' lattice constants, against their bulk crystals' (11 values, mostly too high; 2.2% in changes between like cases, with 53 of 53 the right way; mark met); 1.6% for the distances between layers' middles, against their bulk crystals' (13 values, mostly too high; 3.4% in changes between like cases, with 67 of 67 the right way; mark met). The marks are our own, and were set beforehand.", "Barriers and binding energies weren't checked against measurements. In an early sample of these bilayers, the bridge's energy differs from the RPA's by 6% (40 cases, and 30% at worst) in r²SCAN+rVV10, and by 77% (40 cases, mostly above, and 124% at worst) in HSE06-D3(BJ). Neither the RPA nor HSE06-D3(BJ) has its own spacings, on which that energy depends steeply.", "The LDA has no long-range dispersion. Its binding energies in an early sample of bilayers differ from r²SCAN+rVV10's by 34% (144 cases, mostly below, and 50% at worst).", "In an early sample, Quantum ESPRESSO differs from VASP by 7% (47 cases, mostly below, and at worst −9.9 against +1.9 mV) in the step, and 11% (56 cases, mostly below, and 18% at worst) in the bridge's energy. Each such percentage is the sum of the differences' sizes over the sum of the values'. A later case can differ by more than the sample's worst.", "A Janus layer's own step differs between the codes through Quantum ESPRESSO's potentials, which were made for PBE. In one MoSSe layer its step is 11% under VASP's with PseudoDojo's and 5% over with SG15's, while harder potentials move VASP's by under 2%.", "Band edges and gaps weren't checked against measurements. These methods' gaps, HSE06's included, are usually under a free layer's quasiparticle gap."], "layers_from_the_bottom": [{"layer": "GaSe-type GaInTe₂ (Te–In–Ga–Te from the bottom)", "structure": "of GaSe's type", "r²SCAN+rVV10": {"own_lattice_constant_A": 4.176, "strain_percent": 0.0, "size_of_its_own_step_V": 0.125}}, {"layer": "GaSe-type GaInTe₂ (Te–Ga–In–Te from the bottom)", "structure": "of GaSe's type", "r²SCAN+rVV10": {"own_lattice_constant_A": 4.176, "strain_percent": 0.0, "size_of_its_own_step_V": 0.125}}], "symmetry": "The two hollow stackings are each other's mirror images, with the same energy and opposite dipoles. So only the first is listed, and the bridge and the eclipsed stacking have no vertical dipole.", "lattice_constant_A": {"r²SCAN+rVV10": 4.176, "rev-vdW-DF2": 4.205, "optB86b-vdW": 4.192, "LDA": 4.118}, "binding_energy_in_the_lower_hollow_meV_per_A2": {"r²SCAN+rVV10": 14.32, "LDA": 10.53}, "stackings": {"first hollow": {"sites": "AbbA BccB", "spacing_A": {"r²SCAN+rVV10": 3.479, "rev-vdW-DF2": 3.328, "optB86b-vdW": 3.326, "LDA": 3.188}, "potential's_step_mV": {"r²SCAN+rVV10": -48.3, "rev-vdW-DF2": -57.5, "optB86b-vdW": -57.9, "LDA": -71.7, "HSE06-D3(BJ)": -43.8}, "upward_force_left_on_the_upper_layer_eV_per_A_per_cell": {"HSE06-D3(BJ)": -0.12}, "electrons_moved_up_1e12_per_cm2": {"r²SCAN+rVV10": [1.53]}, "rise_of_the_mean_potential_at_the_atoms_between_the_layers_mV": {"r²SCAN+rVV10": -49.5, "rev-vdW-DF2": -59.3, "rev-vdW-DF2 with spin–orbit coupling": -58.7, "optB86b-vdW": -59.3, "LDA": -74.9, "HSE06": -44.3}, "shear_mode_of_rigid_layers_per_cm": {"r²SCAN+rVV10": 12.1, "optB86b-vdW": 13.0, "LDA": 14.5}, "breathing_mode_of_rigid_layers_per_cm": {"r²SCAN+rVV10": 19.7, "rev-vdW-DF2": 20.6, "optB86b-vdW": 20.7, "LDA": 22.0}, "gap_eV": {"r²SCAN+rVV10": 1.156, "rev-vdW-DF2": 0.766, "rev-vdW-DF2 with spin–orbit coupling": 0.679, "optB86b-vdW": 0.831, "LDA": 0.751, "HSE06": 1.526}, "valence_and_conduction_edges_against_the_vacuum_above_eV": {"r²SCAN+rVV10": [-5.288, -4.132], "rev-vdW-DF2": [-5.229, -4.464], "rev-vdW-DF2 with spin–orbit coupling": [-5.102, -4.423], "optB86b-vdW": [-5.204, -4.373], "LDA": [-5.168, -4.417], "HSE06": [-5.465, -3.94]}, "their_places": {"r²SCAN+rVV10": ["0.12 of the way from Γ to K, with 48% and 52% on the layers from the bottom", "M, with 71% and 29% on the layers from the bottom"], "rev-vdW-DF2 with spin–orbit coupling": ["0.12 of the way from Γ to K, with 42% and 58% on the layers from the bottom", "Γ, with 48% and 52% on the layers from the bottom"], "HSE06": ["0.12 of the way from Γ to K, with 48% and 52% on the layers from the bottom", "M, with 68% and 32% on the layers from the bottom"]}}, "bridge": {"sites": "midway between the hollows", "energy_over_the_first_hollow_meV_per_cell": {"r²SCAN+rVV10": 21.11, "LDA": 27.44, "HSE06-D3(BJ)": 35.97}, "spacing_A": {"r²SCAN+rVV10": 3.635, "LDA": 3.371}, "upward_force_left_on_the_upper_layer_eV_per_A_per_cell": {"HSE06-D3(BJ)": -0.111}}, "eclipsed": {"sites": "AbbA AbbA", "energy_over_the_first_hollow_meV_per_cell": {"r²SCAN+rVV10": 92.53, "LDA": 96.93, "HSE06-D3(BJ)": 163.58}, "spacing_A": {"r²SCAN+rVV10": 4.341, "rev-vdW-DF2": 4.215, "optB86b-vdW": 4.203, "LDA": 4.188}, "upward_force_left_on_the_upper_layer_eV_per_A_per_cell": {"HSE06-D3(BJ)": -0.085}}}, "sliding_between_the_hollows": {"change_in_the_step_from_the_first_to_the_second_mV": {"r²SCAN+rVV10": 96.5, "rev-vdW-DF2": 115.0, "optB86b-vdW": 115.7, "LDA": 143.5, "HSE06-D3(BJ)": 87.7}, "half_the_change_in_polarisation_pC_per_m": {"r²SCAN+rVV10": 0.427, "rev-vdW-DF2": 0.509, "optB86b-vdW": 0.512, "LDA": 0.635, "HSE06-D3(BJ)": 0.388}, "methods_agree_on_that_change's_sign": "yes", "barrier_from_the_lower_hollow_meV_per_cell": {"r²SCAN+rVV10": 21.11, "LDA": 27.44}, "barrier_from_the_lower_hollow_meV_per_A2": {"r²SCAN+rVV10": 1.398, "LDA": 1.868}, "largest_shear_stress_out_of_the_lower_hollow_MPa": {"r²SCAN+rVV10": 295.0, "LDA": 404.0}}, "lone_wall_between_opposite_domains": {"model": "These are worked out from each method's sliding curve and the layer's stiffness, by the continuum Frenkel–Kontorova model of two flat sheets that share the strain, and not from a cell with a wall in it. A shear wall runs along the slip, and a tensile one across it. The width is the slip over its steepest gradient.", "layer's_C11_and_C12_N_per_m": {"r²SCAN+rVV10": [56.8, 14.6], "rev-vdW-DF2": [49.5, 11.6], "optB86b-vdW": [50.5, 12.1], "LDA": [55.7, 13.8]}, "shear_wall's_energy_eV_per_nm": {"r²SCAN+rVV10": 0.691, "optB86b-vdW": 0.707, "LDA": 0.796}, "shear_wall's_width_nm": {"r²SCAN+rVV10": 3.7, "optB86b-vdW": 3.32, "LDA": 3.15}, "tensile_wall's_energy_eV_per_nm": {"r²SCAN+rVV10": 1.134, "optB86b-vdW": 1.147, "LDA": 1.298}, "tensile_wall's_width_nm": {"r²SCAN+rVV10": 6.07, "optB86b-vdW": 5.39, "LDA": 5.13}}, "r²SCAN+rVV10_along_the_long_diagonal": {"shift_from_the_eclipsed_stacking_A": [0.0, 1.206, 2.411, 3.014, 3.617], "energy_meV_per_cell": [92.53, 60.58, 0.0, 12.05, 21.11], "spacing_A": [4.341, 3.979, 3.479, 3.564, 3.635], "potential's_step_mV": [0.0, -8.2, -48.3, -31.5, 0.0]}, "r²SCAN+rVV10_structure_in_the_first_hollow": {"cell_A": [[3.6169, -2.0882, 0.0], [3.6169, 2.0882, 0.0], [0.0, 0.0, 28.0]], "fractional_positions": {"Te": "0.0000 0.0000 0.2491; 0.0000 0.0000 0.4379; 0.3333 0.3333 0.5622; 0.3333 0.3333 0.7509", "In": "0.3333 0.3333 0.3010; 0.6667 0.6667 0.6990", "Ga": "0.3333 0.3333 0.3941; 0.6667 0.6667 0.6059"}}, "run_times": ["r²SCAN+rVV10 relaxation in VASP, 7 runs (4 to 8 atoms): 128 to 1,166 s each on 8 vCPUs (AMD EPYC, Intel Xeon).", "r²SCAN+rVV10 relaxation in VASP, 4 runs (8 atoms): 833 to 1,147 s each on 16 vCPUs (AMD EPYC, Intel Xeon).", "r²SCAN+rVV10 single point and bands in VASP (8 atoms): 356 s on 16 vCPUs (Intel Xeon).", "r²SCAN+rVV10 single points in VASP (8 atoms): 2,472 s on 8 vCPUs (Intel Xeon).", "rev-vdW-DF2 relaxation in VASP, 9 runs (4 to 8 atoms): 80 to 654 s each on 8 vCPUs (AMD EPYC).", "rev-vdW-DF2 single point and bands in VASP (8 atoms): 160 s on 16 vCPUs (AMD EPYC).", "rev-vdW-DF2 single point and bands with spin–orbit coupling in VASP (8 atoms): 516 s on 32 vCPUs (AMD EPYC).", "rev-vdW-DF2 single points in VASP (8 atoms): 643 s on 8 vCPUs (Intel Xeon).", "optB86b-vdW relaxation in VASP, 9 runs (4 to 8 atoms): 60 to 664 s each on 8 vCPUs (AMD EPYC, Intel Xeon).", "optB86b-vdW single point and bands in VASP (8 atoms): 140 s on 16 vCPUs (AMD EPYC).", "optB86b-vdW single points in VASP (8 atoms): 400 s on 8 vCPUs (AMD EPYC).", "LDA relaxation in VASP, 9 runs (4 to 8 atoms): 40 to 476 s each on 8 vCPUs (AMD EPYC, Intel Xeon).", "LDA single point and bands in VASP (8 atoms): 195 s on 16 vCPUs (AMD EPYC).", "LDA single points in VASP (8 atoms): 332 s on 8 vCPUs (AMD EPYC).", "HSE06-D3(BJ) single point in VASP, 3 runs (8 atoms): 610 to 1,412 s each on 32 vCPUs (AMD EPYC).", "r²SCAN+rVV10 single points with spin in VASP (8 atoms): 1,957 s on 8 vCPUs (AMD EPYC).", "r²SCAN+rVV10 single points of the layers, together and alone, in VASP (8 atoms): 1,433 s on 8 vCPUs (Intel Xeon)."]}